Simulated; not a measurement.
{"material": "HfO2 with Dy on 6.25% of the cation sites and compensating vacancies on 1.56% of the O sites, stress-free", "series": ["HfO2 with 2 X on cation sites and 1 anion vacancy, in a cell of 32 formula units, stress-free: the element X changes", "Fluorite oxides with 2 Dy on cation sites and 1 anion vacancy, in a cell of 32 formula units, stress-free: the host changes", "HfO2 with 2n Dy on cation sites and n anion vacancies, in a cell of 32 formula units, stress-free: the number n changes"], "method": "Plane-wave PAW DFT in our DFT code, with static nuclei, in a neutral periodic cell of 32 formula units, Hf30Dy2O63. Structures were searched with the learned potential PET-MAD, which also proposed the steps, and relaxed on r²SCAN+rVV10's forces at the k-point (¼, ¼, ¼). Values in r²SCAN, PBEsol and LDA are each relaxed again in that functional, on its own lattice, and HSE06's are single points on the r²SCAN+rVV10 structures. Energies, gaps and charges are taken on four k-points that include Γ, after a search for lower electronic states, which also tries spin in the main method, and in the others if the gap is narrow. A gap is between the last filled and the first empty level there, a defect's included. The smooth cutoff is centred at 570 eV, or 510 eV in HSE06. The cell's edges are free and its angles held, but for the monoclinic phase's own. The polar phase's long axis is a, its polar and spacer layers alternate along b, and its polar axis is c. Space groups are those of the pure oxides. Each phase was tested for a plateau by relaxing its atoms further, towards 0.001 eV/Å, and then its cell if they moved, and any fall of over 0.5 meV per formula unit was kept. The cations are in one fixed quasi-random arrangement. The 4f shell of Dy is held in the core. Coordinations are Hoppe's effective ones, with their weighted bond lengths. PET-MAD tried each compensating vacancy or guest anion on each site in turn, separately in each stress-free phase. The search for the tetragonal phase leans against forms in which Hf and Zr lose their eighth bond, and of two searches for a sevenfold phase, one that keeps it whole is preferred to one that half collapses. Two cells' levels are lined up by the mean electrostatic potential at their O atoms. There is no vibrational, surface or interface energy.", "known_errors": ["The checks against measurements give mean differences, for r²SCAN+rVV10 unless another method is named. Our marks were set beforehand. A value's is in brackets, and changes between compositions or stresses have to be within 50% of their size, with 80% going the right way.", "The polar phase's lattice constants, against measured ones of HfO2 with Ce, Y or Zr and of ZrO2: 0.6% off on 16 values (mark 1%). This met our marks.", "The HSE06 gap, against a film of Hf0.5Zr0.5O2: 6% too high on 1 value (mark 10%). This met our marks.", "The tetragonal phase's energy over the monoclinic's at 0 K, against the heats of that change in hot HfO2 and ZrO2: 28% too high on 2 values (mark 30%); the change is 98% off. This missed our marks.", "Whether the dopants with which one lab found a high remanent polarisation (Y, La, Sr, Ba, Nd, Sm and Er) favour polar over monoclinic HfO2, at 6.25%, more than those with a low one (Al, Ga, In, Mg, Co and Ni): 42 of 42 pairs go the right way. This met our marks. The order within either group wasn't tested.", "Which way HfO2's phases move with more Y, Sr, Ba, Mg or Ce, against experiment: 5 of 6 go the right way. This met our marks. The wrong one is Mg's.", "Other dopants weren't checked, nor the effects of vacancies or strain.", "VASP's r²SCAN+rVV10 differs by 6% on 23 energies (of 36 meV per formula unit on average).", "In undoped crystals, on 33 energies (of 47 meV per formula unit on average), the differences from the RPA are 6% for r²SCAN+rVV10, 33% for r²SCAN, 13% for PBEsol, 35% for LDA and 50% for HSE06.", "A doped cell's stress-free phases are searched twice, the second time harder. So a lower form may remain.", "Another quasi-random arrangement of the dopants changed 84 energies between phases by 24% on average, and 28 meV per formula unit at most."], "doubts": ["Some of these results are doubtful; see the notes after them."], "energy_over_the_polar_phase_meV_per_formula_unit": {"monoclinic (P2₁/c)": {"r²SCAN+rVV10": -32.8, "r²SCAN": -51.3, "PBEsol": -50.0, "LDA": -37.5, "HSE06": -61.5, "methods_agree_on_the_sign": "yes"}, "antipolar orthorhombic (Pbca)": {"r²SCAN+rVV10": -15.4, "r²SCAN": -12.7, "PBEsol": -11.1, "LDA": -10.8, "HSE06": -9.8, "methods_agree_on_the_sign": "yes"}, "tetragonal (P4₂/nmc)": {"r²SCAN+rVV10": 40.4, "r²SCAN": 38.7, "PBEsol": 37.1, "LDA": 25.5, "HSE06": 38.5, "methods_agree_on_the_sign": "yes"}, "non-polar orthorhombic (Pbcn)": {"r²SCAN+rVV10": 89.5, "r²SCAN": 49.0, "PBEsol": 85.3, "HSE06": 30.4, "methods_agree_on_the_sign": "yes among these, but there is no value in LDA"}}, "lowest_of_these": {"r²SCAN+rVV10": "monoclinic", "r²SCAN": "monoclinic", "PBEsol": "monoclinic", "LDA": "monoclinic", "HSE06": "monoclinic"}, "r²SCAN+rVV10_over_the_polar_phase_in_two_other_quasi_random_arrangements_searched_once_meV_per_formula_unit": [{"monoclinic": -37.7, "antipolar": -21.2, "tetragonal": 34.3, "Pbcn": 72.9}, {"monoclinic": -33.7, "antipolar": -15.6, "tetragonal": 37.9, "Pbcn": 81.1}], "changes": {"from": "HfO2, stress-free", "the monoclinic (P2₁/c) phase's energy over the polar phase's, in meV per formula unit": {"r²SCAN+rVV10": 11.4, "r²SCAN": 10.4, "PBEsol": 10.8, "LDA": 12.1, "HSE06": 7.8, "methods_agree_on_the_sign": "yes"}, "the antipolar orthorhombic (Pbca) phase's energy over the polar phase's, in meV per formula unit": {"r²SCAN+rVV10": 4.4, "r²SCAN": 3.3, "PBEsol": 5.6, "LDA": 7.8, "HSE06": 3.6, "methods_agree_on_the_sign": "yes"}, "the tetragonal (P4₂/nmc) phase's energy over the polar phase's, in meV per formula unit": {"r²SCAN+rVV10": -40.9, "r²SCAN": -44.0, "PBEsol": -38.2, "LDA": -42.8, "HSE06": -38.7, "methods_agree_on_the_sign": "yes"}, "the non-polar orthorhombic (Pbcn) phase's energy over the polar phase's, in meV per formula unit": {"r²SCAN+rVV10": 23.6, "r²SCAN": 28.6, "PBEsol": 22.7, "HSE06": 34.5, "methods_agree_on_the_sign": "yes among these, but there is no value in LDA"}, "the polar phase's gap, in eV": {"r²SCAN+rVV10": -1.18, "r²SCAN": -1.09, "PBEsol": -0.98, "LDA": -1.01, "HSE06": -1.22, "methods_agree_on_the_sign": "yes"}, "the polar phase's last filled and first empty levels, in eV": {"HSE06": [0.01, -1.22]}}, "phases": {"polar orthorhombic (Pca2₁)": {"search": "PET-MAD relaxed 91 starts, of which 91 kept this phase, and r²SCAN+rVV10 refined 18.", "r²SCAN+rVV10": {"a_b_c_A": [5.247, 5.034, 5.073], "volume_per_cation_site_A3": 33.5, "by_element": {"Dy": {"coordination": 6.4, "bond_A": 2.266, "bader_charge_e": 2.19}, "Hf": {"coordination": 6.7, "bond_A": 2.129, "bader_charge_e": 2.73}, "O": {"coordination": 3.4, "bond_A": 2.133, "bader_charge_e": -1.37}}, "mean_anion_shifts_from_fluorite_A": {"tetragonal_along_a": 0.343, "polar_along_c": 0.274, "antipolar_along_c": 0.274}, "rms_shift_from_the_pure_phase_A": 0.09}, "r²SCAN": {"a_b_c_A": [5.264, 5.047, 5.089]}, "PBEsol": {"a_b_c_A": [5.243, 5.034, 5.071]}, "LDA": {"a_b_c_A": [5.196, 4.993, 5.027]}, "gap_eV": {"r²SCAN+rVV10": 3.8, "r²SCAN": 3.89, "PBEsol": 3.4, "LDA": 3.36, "HSE06": 4.92}, "lowest_sites_found": [{"what": "anion vacancy", "bonded_sites": ["Dy", "Hf", "Hf"], "nearest_dopant_A": 2.0}]}, "monoclinic (P2₁/c)": {"search": "PET-MAD relaxed 91 starts, of which 91 kept this phase, and r²SCAN+rVV10 refined 14.", "r²SCAN+rVV10": {"a_b_c_A": [5.294, 5.13, 5.189], "angles_deg": [90.0, 90.0, 99.3], "volume_per_cation_site_A3": 34.78, "by_element": {"Dy": {"coordination": 6.8, "bond_A": 2.272, "bader_charge_e": 2.2}, "Hf": {"coordination": 6.6, "bond_A": 2.123, "bader_charge_e": 2.72}, "O": {"coordination": 3.4, "bond_A": 2.13, "bader_charge_e": -1.36}}}, "r²SCAN": {"a_b_c_A": [5.32, 5.151, 5.191], "angles_deg": [90.0, 90.0, 99.4]}, "PBEsol": {"a_b_c_A": [5.298, 5.133, 5.185], "angles_deg": [90.0, 90.0, 99.6]}, "LDA": {"a_b_c_A": [5.243, 5.086, 5.148], "angles_deg": [90.0, 90.0, 99.5]}, "gap_eV": {"r²SCAN+rVV10": 4.25, "r²SCAN": 4.32, "PBEsol": 3.8, "LDA": 3.73, "HSE06": 5.38}, "last_filled_and_first_empty_levels'_shifts_from_the_polar_phase_eV": {"HSE06": [0.05, 0.52]}, "lowest_sites_found": [{"what": "anion vacancy", "bonded_sites": ["Hf", "Hf", "Hf"], "nearest_dopant_A": 3.6}]}, "antipolar orthorhombic (Pbca)": {"search": "PET-MAD relaxed 91 starts, of which 91 kept this phase, and r²SCAN+rVV10 refined 14.", "r²SCAN+rVV10": {"a_b_c_A": [5.236, 5.024, 5.07], "volume_per_cation_site_A3": 33.34, "by_element": {"Dy": {"coordination": 6.9, "bond_A": 2.293, "bader_charge_e": 2.21}, "Hf": {"coordination": 6.7, "bond_A": 2.127, "bader_charge_e": 2.73}, "O": {"coordination": 3.4, "bond_A": 2.132, "bader_charge_e": -1.37}}}, "r²SCAN": {"a_b_c_A": [5.246, 5.04, 5.086]}, "PBEsol": {"a_b_c_A": [5.233, 5.024, 5.068]}, "LDA": {"a_b_c_A": [5.191, 4.981, 5.023]}, "gap_eV": {"r²SCAN+rVV10": 4.4, "r²SCAN": 4.47, "PBEsol": 3.9, "LDA": 3.87, "HSE06": 5.51}, "last_filled_and_first_empty_levels'_shifts_from_the_polar_phase_eV": {"HSE06": [-0.12, 0.47]}, "lowest_sites_found": [{"what": "anion vacancy", "bonded_sites": ["Hf", "Hf", "Hf", "Hf"], "nearest_dopant_A": 4.1}]}, "tetragonal (P4₂/nmc)": {"search": "PET-MAD relaxed 107 starts, of which 106 kept this phase, and r²SCAN+rVV10 refined 18.", "r²SCAN+rVV10": {"a_b_c_A": [5.154, 5.066, 5.075], "volume_per_cation_site_A3": 33.13, "by_element": {"Dy": {"coordination": 7.8, "bond_A": 2.323, "bader_charge_e": 2.22}, "Hf": {"coordination": 6.7, "bond_A": 2.141, "bader_charge_e": 2.74}, "O": {"coordination": 3.4, "bond_A": 2.151, "bader_charge_e": -1.37}}, "rms_shift_from_the_pure_phase_A": 0.14, "share_of_Hf_and_Zr_with_eight_bonds_of_those_that_vacancies_allow": 0.99}, "r²SCAN": {"a_b_c_A": [5.208, 5.101, 5.095]}, "PBEsol": {"a_b_c_A": [5.147, 5.064, 5.072]}, "LDA": {"a_b_c_A": [5.083, 5.021, 5.032]}, "gap_eV": {"r²SCAN+rVV10": 4.97, "r²SCAN": 4.84, "PBEsol": 4.39, "LDA": 4.28, "HSE06": 6.11}, "last_filled_and_first_empty_levels'_shifts_from_the_polar_phase_eV": {"HSE06": [-0.1, 1.08]}, "lowest_sites_found": [{"what": "anion vacancy", "bonded_sites": ["Hf", "Hf", "Hf", "Hf"], "nearest_dopant_A": 4.0}]}, "non-polar orthorhombic (Pbcn)": {"search": "PET-MAD relaxed 91 starts, of which 91 kept this phase, and r²SCAN+rVV10 refined 13.", "r²SCAN+rVV10": {"a_b_c_A": [5.639, 4.964, 5.197], "volume_per_cation_site_A3": 36.37, "by_element": {"Dy": {"coordination": 5.5, "bond_A": 2.244, "bader_charge_e": 2.21}, "Hf": {"coordination": 5.7, "bond_A": 2.078, "bader_charge_e": 2.73}, "O": {"coordination": 2.9, "bond_A": 2.084, "bader_charge_e": -1.37}}}, "r²SCAN": {"a_b_c_A": [5.712, 4.947, 5.232]}, "PBEsol": {"a_b_c_A": [5.662, 4.956, 5.201]}, "gap_eV": {"r²SCAN+rVV10": 3.88, "r²SCAN": 3.89, "PBEsol": 3.53, "HSE06": 5.0}, "last_filled_and_first_empty_levels'_shifts_from_the_polar_phase_eV": {"HSE06": [-0.29, -0.21]}, "lowest_sites_found": [{"what": "anion vacancy", "bonded_sites": ["Dy", "Hf", "Hf"], "nearest_dopant_A": 2.0}]}}, "r²SCAN+rVV10_structure_of_the_polar_phase": {"cell_A": [[10.494, 0.0, 0.0], [0.0, 10.068, 0.0], [0.0, 0.0, 10.147]], "fractional_positions": {"Dy": "0.0118 0.0045 0.0025; 0.2353 0.5115 0.2559", "Hf": "0.0157 0.0092 0.4986; 0.9817 0.2445 0.2510; 0.9810 0.2419 0.7505; 0.0157 0.5096 0.0003; 0.0156 0.5094 0.5029; 0.9843 0.7415 0.2499; 0.9825 0.7390 0.7491; 0.2341 0.0130 0.2539; 0.2319 0.0051 0.7457; 0.2602 0.2316 0.9818; 0.2646 0.2401 0.5029; 0.2333 0.5089 0.7501; 0.2663 0.7422 0.9985; 0.2662 0.7445 0.5021; 0.5166 0.0083 0.0024; 0.5176 0.0063 0.5031; 0.5016 0.2360 0.2586; 0.4852 0.2413 0.7514; 0.5143 0.5102 0.9962; 0.5135 0.5124 0.4964; 0.4841 0.7450 0.2489; 0.4838 0.7412 0.7500; 0.7394 0.0075 0.2500; 0.7335 0.0082 0.7515; 0.7655 0.2437 0.0006; 0.7678 0.2422 0.5022; 0.7319 0.5122 0.2494; 0.7315 0.5086 0.7475; 0.7669 0.7381 0.9960; 0.7665 0.7423 0.5001", "O": "0.1435 0.1552 0.1284; 0.1169 0.1492 0.3753; 0.1311 0.1441 0.6226; 0.1220 0.1494 0.8662; 0.0642 0.4072 0.1770; 0.1770 0.4077 0.4462; 0.0633 0.4128 0.6880; 0.1881 0.4125 0.9399; 0.1267 0.6566 0.1214; 0.1152 0.6486 0.3788; 0.1340 0.6445 0.6254; 0.1167 0.6409 0.8727; 0.0696 0.9146 0.2016; 0.1884 0.9173 0.4374; 0.0651 0.9086 0.6789; 0.1901 0.9056 0.9209; 0.3851 0.1389 0.1255; 0.3720 0.1091 0.3750; 0.3849 0.1073 0.6243; 0.3682 0.0985 0.8727; 0.4171 0.3535 0.4058; 0.3152 0.3372 0.6826; 0.4282 0.3412 0.9298; 0.3867 0.6113 0.1219; 0.3727 0.6186 0.3804; 0.3819 0.6035 0.6262; 0.3666 0.6064 0.8735; 0.3212 0.8515 0.1736; 0.4335 0.8459 0.4282; 0.3195 0.8396 0.6786; 0.4385 0.8388 0.9303; 0.6376 0.1435 0.1279; 0.6216 0.1424 0.3803; 0.6346 0.1451 0.6283; 0.6127 0.1444 0.8788; 0.5520 0.4095 0.1753; 0.6740 0.4047 0.4237; 0.5639 0.4079 0.6738; 0.6792 0.4088 0.9261; 0.6327 0.6445 0.1242; 0.6169 0.6461 0.3738; 0.6309 0.6440 0.6224; 0.6176 0.6449 0.8725; 0.5668 0.9157 0.1831; 0.6846 0.9095 0.4298; 0.5663 0.9098 0.6804; 0.6831 0.9119 0.9328; 0.8790 0.1149 0.1320; 0.8674 0.1055 0.3783; 0.8834 0.1050 0.6252; 0.8591 0.1127 0.8715; 0.8110 0.3451 0.1806; 0.9292 0.3428 0.4301; 0.8157 0.3417 0.6781; 0.9344 0.3385 0.9324; 0.8807 0.6052 0.1239; 0.8647 0.6052 0.3735; 0.8808 0.6053 0.6241; 0.8649 0.5966 0.8728; 0.8205 0.8432 0.1738; 0.9331 0.8391 0.4321; 0.8143 0.8394 0.6798; 0.9287 0.8264 0.9228"}}, "notes_on_the_results": {"doubts": ["Of the Hf and Zr that could have eight bonds in the tetragonal cell, fewer keep them in r²SCAN (38%) than in r²SCAN+rVV10 (99%). So that cell has distorted there, and part of the difference between the functionals is one of structure.", "In LDA, the Pbcn phase relaxed to a structure nearer to the polar phase. It ended 0.09 Å rms from the pure polar phase, with 0 atoms over 0.7 Å from its sites, and 6% of the way to another variant of it."]}, "run_times": ["one phase's search with PET-MAD, and its r²SCAN+rVV10 relaxations in our DFT code, 3 runs (95 atoms): 793 to 1,310 s each on 4 vCPUs (AMD EPYC).", "one phase's search with PET-MAD, and its r²SCAN+rVV10 relaxations in our DFT code, 17 runs (95 atoms): 351 to 4,291 s each on 8 vCPUs (AMD EPYC, Intel Xeon).", "tighter r²SCAN+rVV10 relaxations of the phases in our DFT code, 15 runs (95 atoms): 101 to 534 s each on 8 vCPUs (Intel Xeon).", "r²SCAN+rVV10 single points in our DFT code, with a search for lower electronic states and Bader charges (95 atoms): 1,005 s on 16 vCPUs (AMD EPYC).", "the phases, bands and saddle relaxed again in r²SCAN, in our DFT code, with steps from PET-MAD (95 atoms): 6,429 s on 8 vCPUs (Intel Xeon).", "tighter r²SCAN relaxations of the phases in our DFT code (95 atoms): 2,635 s on 8 vCPUs (Intel Xeon).", "r²SCAN single points in our DFT code, with a search for lower electronic states (95 atoms): 464 s on 16 vCPUs (AMD EPYC).", "the phases, bands and saddle relaxed again in PBEsol, in our DFT code, with steps from PET-MAD (95 atoms): 2,310 s on 8 vCPUs (Intel Xeon).", "tighter PBEsol relaxations of the phases in our DFT code (95 atoms): 577 s on 8 vCPUs (Intel Xeon).", "PBEsol single points in our DFT code, with a search for lower electronic states (95 atoms): 421 s on 16 vCPUs (Intel Xeon 6975P-C).", "the phases, bands and saddle relaxed again in LDA, in our DFT code, with steps from PET-MAD (95 atoms): 5,075 s on 8 vCPUs (Intel Xeon).", "tighter LDA relaxations of the phases in our DFT code (95 atoms): 520 s on 8 vCPUs (Intel Xeon).", "LDA single points in our DFT code, with a search for lower electronic states (95 atoms): 440 s on 16 vCPUs (Intel Xeon).", "HSE06 single points in our DFT code, with a search for lower electronic states, 2 runs (95 atoms): 83 to 96 s each on one H100.", "r²SCAN+rVV10 single points in our DFT code, with a search for lower electronic states, 3 runs (95 atoms): 197 to 486 s each on 16 vCPUs (Intel Xeon)."]}